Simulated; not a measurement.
{"formula": "Ba2CaWN4", "space_group": "Fddd", "property": "surface energy and band edges", "of": {"face": "(0 0 1)", "termination": "Ba, with Ca at 0.89 Å beneath it as cut"}, "method": {"name": "r²SCAN on a slab, with HSE06 for the band edges that are marked so", "program": "dft", "known_error": "In our tests on ten faces, ionisation energies were on average 0.4 eV off in HSE06 and 0.8 in r²SCAN, and up to 1.1 and 1.7 too low (MgO), and seven faces' affinities 0.3 and 0.4 eV off on average, and up to 0.9 and 1.2; the surface energy is untested."}, "notes": ["The band edges are the crystal's own, and leave out the face's states in the gap.", "The cut isn't flat, but goes round some atoms.", "The cut breaks 18.4 Ba–N (3.01 to 3.21 Å) and 6.1 Ca–N (2.43 Å) bonds per nm², for the two new faces together.", "The slab is bare and stoichiometric. A learned potential (PET-OMat) chose its cut and starting positions, from which r²SCAN relaxed it, with its middle held. A reconstruction may have been missed.", "The values leave out spin–orbit coupling.", "The remaining notes are on the crystal's structure and ground state.", "A real form can lie above another if it is made at high pressure or temperature. DFT can also misrank two forms, as r²SCAN puts rutile above anatase, and hcp Co above bcc.", "The gap in r²SCAN is typically 20 to 30% too narrow, by our tests."], "caution": "Some of these results are doubtful; see the notes after them.", "values": {"surface_energy_J_per_m2": 0.91, "ionisation_energy_eV": 2.19, "electron_affinity_eV": -0.1, "ionisation_energy_hse06_eV": 2.54, "electron_affinity_hse06_eV": -0.33, "gap_at_face_eV": 1.46, "empty_surface_states_below_conduction_bottom_eV": 0.83, "tensile_surface_stress_averaged_over_directions_N_per_m": 0.3, "outer_atoms_move_out_from_slab_middle_A": {"Ba": -0.4}}, "structure": {"origin_choice": 2, "cell": {"a": 10.842, "b": 11.998, "c": 17.967}, "sites": [["Ba", "16e", 0.3049, 0.125, 0.125], ["Ba", "16g", 0.125, 0.125, 0.5133], ["Ca", "16g", 0.125, 0.125, 0.2859], ["W", "16f", 0.125, 0.3825, 0.125], ["N", "32h", 0.0147, 0.0261, 0.3828], ["N", "32h", 0.1163, 0.2919, 0.2093]], "relaxed_in": "r²SCAN", "starting_structure": "a measured one from the Crystallography Open Database", "slab": {"atoms": 96, "thickness_A": 26.9, "surface_cell": {"a": 8.09, "b": 8.09, "gamma": 95.8}}}, "ground_state": {"method": "r²SCAN", "program": "dft", "energy_above_hull_meV_per_atom": 12, "magnetic_order": "none"}, "notes_on_the_results": {"notes": ["The lowest of the face's empty states lies only 0.73 eV under the vacuum level, and so may reach well outside the face.", "Another cut of this face gives 0.93 J/m².", "The remaining notes are on the crystal's structure and ground state.", "The crystal lies 12 meV per atom above another structure of this formula, one built by analogy with a form of Ba₂CaMoN₄, in space group Pbca."]}, "run_times": {"this_property": ["The learned potential PET-OMat, first guess at the structure, which DFT may not use (32 atoms): 14 s on 4 vCPUs (AMD EPYC).", "The learned potential PET-OMat, screening and relaxations of candidate slabs, 3 runs (at most 128 atoms): from 3.9 min (1 face) to 24 min (13 faces) on 16 vCPUs (AMD EPYC), summing to 34 min.", "r²SCAN relaxation in a fixed cell, 7 runs (4 k-points, cell with vacuum): from 22 s (64 atoms, 6 steps) to 2.8 min (96 atoms, 13 steps) on 16 vCPUs (AMD EPYC), summing to 8.8 min.", "r²SCAN single point, 10 runs (cell with vacuum): from 16 s (64 atoms, 4 k-points) to 95 s (160 atoms, 4 k-points) on 16 vCPUs (AMD EPYC), summing to 6.5 min.", "r²SCAN single point, 3 runs (32 atoms): from 20 s (3×3×3 k-mesh) to 27 s (24 k-points) on 4 vCPUs (AMD EPYC), summing to 73 s.", "r²SCAN single point with band energies, 3 runs (cell with vacuum): from 1.9 min (96 atoms, 9 k-points, bands at 20 k-points) to 3.7 min (160 atoms, 4 k-points, bands at 12 k-points) on 16 vCPUs (AMD EPYC), summing to 7.8 min.", "r²SCAN single point with band energies, 2 runs (32 atoms, bands at 1 k-point): 17 s (16 k-points) and 19 s (3×3×3 k-mesh) on 4 vCPUs (AMD EPYC).", "HSE06 single point with band energies (32 atoms, 3×3×3 k-mesh, bands at 2 k-points): 39 s on 32 vCPUs (AMD EPYC).", "HSE06 single point, 3 runs (4 k-points, cell with vacuum): from 89 s (64 atoms) to 5.0 min (96 atoms) on 16 vCPUs (AMD EPYC), summing to 8.5 min.", "Together these used 18 vCPU-hours.", "These runs were for 4 cuts of its faces together."]}}